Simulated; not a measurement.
{"material": "amorphous SiO₂/largely crystalline HfO₂ with an oxide layer of 75% Ba and 25% Cs", "family": "dipole layers between amorphous silica and largely crystalline hafnia", "design": {"dopant": "Ba", "codopant": "Cs", "share": 25}, "added_cations_1e14_per_cm2": {"Ba": 5.44, "Cs": 1.81}, "method": "Learned potentials made this structure. NEP89 quenched the two films, and PET-MAD relaxed them, and then, with every mass set to 25 u, melted the middle of the stack at 5000 K, held it at 3200 K for 4.5 ps, cooled it to 1400 K in 9 ps and then to 100 K, and relaxed it. r²SCAN at 500 eV (PAW, Γ point, dipole correction) then relaxed it for up to 12 steps, towards 0.12 eV/Å. Atoms tagged 0 stayed where the potentials put them, and those tagged 2 moved as one body. The undoped stacks' and crystalline oxides' values were calculated beforehand in the DFT code, with the same PAW files. A threshold shift is the vacuum step of a blank, which is the same stack with a layer of HfO₂, less this stack's.", "check_against_measurements": "This method missed its check: for six elements, differences between mean shifts were 0.32 V off, where 0.25 was allowed and predicting no change gives 0.44. That supports a large change's direction, and not its size. The other quantities are unchecked. No measured shift was compared for Ba. No measured shift was compared for Cs.", "limits": "There is no silicon channel, gate metal or fixed charge, and the layer was put at the interface by hand. The potentials have no explicit long-range electrostatics. PET-MAD's energies favour large dipoles more than r²SCAN's do, so it probably exaggerates differences between layers. The slab's free faces can set its gap. The melt's height is fixed by an assumed volume for each oxide, which the added thickness mostly repeats.", "note": "This is one small glass. Its step scatters from glass to glass by 0.6 to 1.2 V, depending on the layer, so only the mean of many is a prediction. A state's shares are as the DFT code divides it among the atoms, and another division would give other shares.", "zero_of_the_shifts": "The blank only adds HfO₂ to HfO₂, which should shift nothing, yet its vacuum step lies 0.26 ± 0.05 V from that of the stack with no layer, for an unknown cause. So the zero of these shifts is unsure by about that much, and those from the blank were mostly more negative than the measured ones.", "threshold_shift_of_all_cells_V": {"mean": -1.542, "standard_error": 0.089, "cells": 127, "mean_from_the_stack_with_no_layer": -1.273}, "r2SCAN": {"vacuum_step_hafnia_less_silica_eV": 0.712, "slab_gap_eV": 3.169, "highest_filled_state_shares": {"O": 0.93, "Si": 0.0, "Hf": 0.04, "Ba": 0.02, "Cs": 0.0}, "lowest_empty_state_shares": {"O": 0.66, "Si": 0.27, "Hf": 0.0, "Ba": 0.05, "Cs": 0.02}, "threshold_shift_V": -2.236, "largest_force_left_eV_per_angstrom": 0.096, "dopants": {"Ba": {"effective_coordination_number": 4.39, "oxygen_bond_angstrom": 2.637, "share_of_its_oxygens_on_Si": 0.24, "share_of_its_oxygens_on_Hf": 0.81}, "Cs": {"effective_coordination_number": 7.16, "oxygen_bond_angstrom": 3.24, "share_of_its_oxygens_on_Si": 0.73, "share_of_its_oxygens_on_Hf": 0.27}}, "Si_O_Si_bridges": 44, "oxygens_on_one_Si": 8, "O_O_bonds": 0}, "structure_from_the_learned_potentials": {"cell_angstrom": [10.5, 10.5, 30.0], "elements": "O Si Si O O O Si O O O O Si O Si Si O Si Si O O O Si Si O O O O O O O O O Si O O O Si Si O O O Si O O O O Si O Si O Si O O O O Si O O Si Si O O Si Si O O Si O Si O O O Hf O O Hf O O Hf O O O Hf Hf Hf O O Hf O O Hf O O Hf O O O Hf O O O O O O Hf Hf O O O O O O O O O O O Hf Hf O O O O O O Hf Hf O O Hf O O Hf Hf Hf O O O O Hf O Hf Hf Hf O Ba O Ba O Ba Cs Ba O Cs O Ba O O Ba", "tags": "110111100111101011111011101101111001010000000011000001100111110010010000122122112221122122111222111111122111211212221221112122122211222221111221111111111111111", "positions_angstrom": [[1.85, 2.694, 9.559], [1.651, 7.901, 9.472], [0.545, 3.571, 8.902], [0.187, 2.488, 12.412], [10.256, 4.027, 10.278], [8.263, 3.302, 12.009], [3.162, 2.471, 10.566], [4.433, 6.752, 5.315], [5.133, 9.379, 5.811], [9.076, 9.62, 10.736], [4.892, 5.526, 9.521], [9.436, 7.058, 11.059], [0.634, 10.332, 12.267], [8.955, 9.348, 6.952], [4.328, 5.247, 11.936], [5.259, 4.156, 5.371], [0.027, 2.692, 19.139], [9.634, 9.651, 12.312], [1.599, 3.108, 19.646], [4.434, 1.518, 10.025], [8.676, 5.78, 11.879], [8.358, 6.497, 8.206], [3.936, 8.537, 11.409], [3.458, 5.051, 13.254], [1.595, 1.27, 14.331], [4.256, 7.725, 7.753], [8.525, 6.882, 9.754], [9.383, 5.86, 18.776], [6.817, 6.023, 8.129], [3.816, 3.898, 11.023], [9.641, 7.97, 12.413], [8.765, 10.284, 13.454], [5.445, 0.27, 9.58], [9.848, 2.943, 7.928], [9.446, 10.3, 8.166], [4.228, 6.875, 11.479], [4.066, 5.213, 5.749], [1.28, 1.254, 12.775], [5.896, 3.523, 7.782], [5.955, 1.586, 5.856], [10.474, 4.151, 5.639], [6.244, 3.152, 6.236], [1.408, 8.662, 7.989], [2.59, 8.597, 5.748], [10.284, 9.016, 6.026], [8.441, 7.936, 7.526], [7.476, 4.67, 11.534], [9.408, 1.588, 10.221], [6.064, 0.06, 6.47], [7.864, 3.404, 6.049], [1.165, 8.214, 6.456], [2.559, 4.74, 5.302], [1.379, 4.453, 7.805], [7.089, 0.508, 9.788], [2.606, 1.672, 11.888], [1.242, 4.994, 6.253], [0.971, 6.608, 6.285], [2.449, 6.509, 9.226], [9.623, 2.813, 11.232], [8.711, 0.244, 9.622], [5.051, 9.441, 10.469], [7.166, 4.273, 9.991], [9.262, 3.897, 6.713], [3.867, 6.323, 8.542], [2.566, 8.766, 10.483], [5.434, 0.229, 7.969], [4.122, 8.143, 6.154], [0.386, 7.273, 10.322], [6.134, 4.733, 8.843], [9.126, 5.378, 7.355], [7.634, 10.082, 6.313], [3.843, 5.244, 7.348], [5.565, 5.243, 20.542], [5.574, 7.725, 22.882], [5.573, 10.448, 22.688], [9.007, 0.157, 20.508], [9.074, 7.724, 22.88], [7.326, 5.238, 24.643], [0.265, 5.357, 17.017], [4.054, 9.256, 20.775], [9.076, 10.448, 22.689], [0.323, 2.798, 24.693], [9.074, 3.945, 24.27], [8.807, 5.092, 20.539], [5.918, 0.371, 17.09], [3.823, 5.239, 24.643], [9.072, 2.474, 22.88], [2.238, 10.38, 20.544], [3.823, 8.047, 24.695], [7.323, 2.797, 24.698], [0.411, 7.45, 19.21], [9.751, 3.4, 20.371], [7.03, 1.866, 16.355], [9.075, 9.194, 24.272], [0.324, 8.046, 24.695], [0.325, 10.489, 24.646], [3.85, 3.56, 17.6], [2.178, 4.952, 20.571], [7.332, 1.25, 21.103], [9.622, 5.213, 15.491], [2.008, 8.593, 19.535], [0.43, 0.773, 21.1], [3.72, 6.446, 20.976], [0.323, 5.239, 24.643], [2.074, 3.944, 24.27], [3.728, 5.607, 17.101], [3.972, 3.934, 20.447], [4.504, 0.458, 15.758], [7.324, 10.487, 24.645], [3.77, 1.26, 21.034], [9.749, 8.915, 19.712], [9.076, 5.198, 22.686], [10.372, 3.44, 17.691], [2.075, 10.447, 22.688], [5.574, 5.199, 22.687], [5.574, 2.474, 22.883], [0.284, 7.399, 17.237], [5.574, 3.945, 24.27], [7.323, 6.61, 23.169], [5.436, 1.378, 18.884], [7.25, 6.424, 21.064], [0.368, 6.181, 20.968], [2.074, 2.473, 22.88], [7.093, 4.222, 19.788], [3.824, 2.798, 24.696], [3.824, 1.358, 23.171], [3.932, 7.93, 19.201], [7.324, 8.046, 24.697], [2.073, 5.198, 22.687], [2.074, 9.194, 24.271], [5.286, 9.298, 18.558], [2.48, 0.745, 18.765], [0.323, 6.609, 23.169], [5.575, 9.195, 24.272], [0.322, 1.358, 23.17], [2.073, 7.725, 22.878], [3.824, 10.488, 24.646], [3.506, 7.626, 17.206], [7.388, 9.646, 16.604], [3.612, 2.327, 19.151], [2.002, 5.838, 18.797], [7.323, 1.359, 23.171], [3.823, 6.61, 23.169], [5.678, 0.004, 20.453], [2.018, 5.146, 15.977], [3.672, 2.93, 15.085], [3.919, 9.081, 12.894], [2.774, 9.289, 15.324], [9.737, 1.265, 18.875], [9.298, 0.754, 16.109], [6.608, 7.441, 14.293], [0.796, 5.25, 13.62], [5.131, 6.209, 18.791], [6.133, 0.814, 13.074], [7.333, 9.462, 20.2], [7.201, 4.138, 17.175], [6.026, 5.006, 12.203], [5.208, 5.318, 15.923], [7.533, 7.869, 18.354]]}, "structure_after_r2SCAN": {"cell_angstrom": [10.5, 10.5, 30.0], "elements": "O Si Si O O O Si O O O O Si O Si Si O Si Si O O O Si Si O O O O O O O O O Si O O O Si Si O O O Si O O O O Si O Si O Si O O O O Si O O Si Si O O Si Si O O Si O Si O O O Hf O O Hf O O Hf O O O Hf Hf Hf O O Hf O O Hf O O Hf O O O Hf O O O O O O Hf Hf O O O O O O O O O O O Hf Hf O O O O O O Hf Hf O O Hf O O Hf Hf Hf O O O O Hf O Hf Hf Hf O Ba O Ba O Ba Cs Ba O Cs O Ba O O Ba", "tags": "110111100111101011111011101101111001010000000011000001100111110010010000122122112221122122111222111111122111211212221221112122122211222221111221111111111111111", "positions_angstrom": [[1.844, 2.693, 9.54], [1.654, 7.896, 9.46], [0.545, 3.571, 8.902], [0.215, 2.51, 12.354], [10.256, 4.053, 10.256], [8.286, 3.345, 11.993], [3.182, 2.479, 10.525], [4.433, 6.752, 5.315], [5.133, 9.379, 5.811], [9.108, 9.612, 10.671], [4.904, 5.543, 9.513], [9.44, 7.102, 11.03], [0.697, 10.364, 12.158], [8.955, 9.348, 6.952], [4.385, 5.283, 11.818], [5.259, 4.156, 5.371], [0.348, 3.115, 18.796], [9.697, 9.697, 12.233], [1.918, 3.516, 19.304], [4.428, 1.504, 9.983], [8.694, 5.826, 11.834], [8.358, 6.497, 8.206], [3.946, 8.567, 11.37], [3.488, 5.059, 13.097], [1.558, 1.307, 14.275], [4.256, 7.725, 7.753], [8.506, 6.925, 9.74], [9.701, 6.32, 18.399], [6.817, 6.023, 8.129], [3.881, 3.892, 10.917], [9.716, 8.02, 12.366], [8.818, 10.399, 13.315], [5.456, 0.273, 9.577], [9.848, 2.943, 7.928], [9.446, 10.3, 8.166], [4.254, 6.92, 11.393], [4.066, 5.213, 5.749], [1.302, 1.29, 12.716], [5.896, 3.523, 7.782], [5.955, 1.586, 5.856], [10.474, 4.151, 5.639], [6.244, 3.152, 6.236], [1.408, 8.662, 7.989], [2.59, 8.597, 5.748], [10.284, 9.016, 6.026], [8.441, 7.936, 7.526], [7.511, 4.708, 11.502], [9.397, 1.61, 10.206], [6.064, 0.06, 6.47], [7.864, 3.404, 6.049], [1.165, 8.214, 6.456], [2.559, 4.74, 5.302], [1.379, 4.453, 7.805], [7.098, 0.519, 9.766], [2.642, 1.718, 11.866], [1.242, 4.994, 6.253], [0.971, 6.608, 6.285], [2.446, 6.496, 9.21], [9.63, 2.838, 11.217], [8.713, 0.263, 9.608], [5.071, 9.433, 10.421], [7.198, 4.275, 9.958], [9.262, 3.897, 6.713], [3.867, 6.323, 8.542], [2.572, 8.77, 10.441], [5.434, 0.229, 7.969], [4.122, 8.143, 6.154], [0.385, 7.252, 10.273], [6.134, 4.733, 8.843], [9.126, 5.378, 7.355], [7.634, 10.082, 6.313], [3.843, 5.244, 7.348], [5.888, 5.617, 20.187], [5.875, 8.176, 22.51], [5.874, 10.899, 22.317], [9.294, 0.585, 20.157], [9.375, 8.175, 22.509], [7.627, 5.689, 24.271], [0.532, 5.785, 16.696], [4.33, 9.665, 20.464], [9.377, 10.899, 22.317], [0.624, 3.249, 24.321], [9.375, 4.396, 23.898], [9.133, 5.54, 20.182], [6.086, 0.664, 16.763], [4.124, 5.69, 24.272], [9.373, 2.925, 22.509], [2.531, 10.798, 20.193], [4.124, 8.498, 24.324], [7.624, 3.248, 24.327], [0.698, 7.91, 18.827], [10.089, 3.864, 20.014], [7.184, 2.145, 15.957], [9.376, 9.646, 23.9], [0.625, 8.498, 24.323], [0.626, 10.94, 24.274], [4.139, 3.963, 17.285], [2.469, 5.372, 20.219], [7.631, 1.691, 20.706], [9.859, 5.591, 15.195], [2.302, 9.021, 19.179], [0.725, 1.206, 20.719], [4.028, 6.866, 20.61], [0.624, 5.69, 24.272], [2.376, 4.396, 23.898], [4.03, 5.986, 16.766], [4.268, 4.352, 20.111], [4.618, 0.697, 15.493], [7.625, 10.938, 24.274], [4.066, 1.676, 20.673], [10.029, 9.393, 19.221], [9.377, 5.649, 22.314], [10.725, 3.863, 17.348], [2.376, 10.898, 22.317], [5.876, 5.65, 22.316], [5.876, 2.925, 22.511], [0.654, 7.859, 16.833], [5.876, 4.396, 23.898], [7.624, 7.061, 22.798], [5.722, 1.772, 18.517], [7.552, 6.845, 20.682], [0.658, 6.65, 20.59], [2.376, 2.924, 22.509], [7.429, 4.646, 19.414], [4.125, 3.249, 24.324], [4.125, 1.809, 22.8], [4.213, 8.302, 18.932], [7.626, 8.498, 24.326], [2.374, 5.65, 22.315], [2.375, 9.646, 23.899], [5.575, 9.678, 18.285], [2.778, 1.165, 18.409], [0.624, 7.06, 22.797], [5.876, 9.646, 23.9], [0.624, 1.81, 22.799], [2.374, 8.176, 22.507], [4.125, 10.94, 24.275], [3.843, 7.998, 16.918], [7.538, 9.932, 16.253], [3.924, 2.73, 18.844], [2.292, 6.266, 18.457], [7.624, 1.81, 22.8], [4.124, 7.061, 22.798], [5.984, 0.404, 20.123], [2.274, 5.558, 15.661], [3.644, 3.113, 14.962], [3.899, 9.135, 12.831], [2.76, 9.49, 15.273], [10.005, 1.72, 18.517], [9.481, 1.004, 15.855], [6.731, 7.805, 14.119], [0.974, 5.59, 13.345], [5.438, 6.577, 18.446], [6.191, 1.023, 13.022], [7.634, 9.844, 19.933], [7.438, 4.421, 16.807], [6.052, 5.052, 12.114], [5.477, 5.68, 15.564], [7.758, 8.218, 18.087]]}, "run_times": ["melt and quench of 2 cells with the learned potential PET-MAD, 64 runs (159 atoms): 1,975 to 6,452 s each on 4 vCPUs (AMD EPYC, Intel Xeon).", "r²SCAN relaxation, 127 runs (159 atoms): 155 to 1,009 s each on 16 vCPUs (AMD EPYC, Intel Xeon).", "HSE06 single point, 4 runs (159 atoms): 439 to 896 s each on 16 vCPUs (AMD EPYC, Intel Xeon).", "r²SCAN relaxation (159 atoms): 468 s on 16 vCPUs (AMD EPYC)."]}